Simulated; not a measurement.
{"material": "V₃B₂ on AlGaN₂(0001)", "family": "contacts to nitride semiconductors", "design": {"semiconductor": "AlGaN2", "face": "(0001)", "contact": "V3B2"}, "name": "V₃B₂ on AlGaN₂(0001)", "semiconductor": "AlGaN2", "semiconductor_face": "(0001)", "contact": "V3B2", "contact_structure": "relaxed from COD 1510850", "contact_space_group": "P4/mbm", "spin": "none, so any magnetic order is left out", "terminating_element": null, "segregated_element": null, "method": "Periodic cells of alternating semiconductor and contact, each with two interfaces and its own orientation of the contact, which takes the strain. The learned potential PET-MAD chose each cell's endings and arrangement. Our DFT code then relaxed all but the semiconductor's middle in r²SCAN (PAW, 480 eV). A barrier joins r²SCAN's Fermi level to the bulk's HSE06 band edges through the electrostatic potential in that middle, with spin–orbit coupling in the valence edge. It is the named face's, and the interface energy is the mean of that face's and the opposite one's. The interface energy is against the bulk semiconductor and the strained contact, whose strain energy is the learned potential's, at the chemical potentials given, which are in the middle of any range that is left free, and against the pure element for any added atoms. That with no reservoir has each cell at the potentials that favour it least, of those that the two crystals allow with the difference between the two mixed elements held as given. A relaxation has settled once its forces are under 0.12 eV/Å and the next step promises under 0.03 eV, or once they are under 0.35 eV/Å and two steps have gained under 0.03 eV.", "check_against_measurements": {"summary": "This method failed its comparison with measurements on such contacts. Against published electron barriers of 13 contacts on GaN and AlN, it was 1.16 eV off (root mean square), though studies of n-type and p-type layers differ by more than that among themselves. Within one study, the difference between two contacts was 1.00 eV off, which is worse than the 0.42 eV of predicting none. AlGaN₂, BN, most compounds and interface energies are unchecked. That comparison came before the search was made to favour stoichiometric faces, and a rerun of most of its cases was still worse than predicting none. The calculated gaps of GaN and AlN are 3.15 and 5.61 eV, against a measured 3.43 (Liu et al., MRS Proceedings) and 6.02 (Physical Review B 82, 075208, 2010). So these values are this method's, and aren't known to be a real contact's.", "properties": {}}, "notes": ["across this face the ordered alloy is a stack of pure planes, and each face is tried with only three of its four endings, so which parent compound's layer the contact meets, and a surplus of up to a plane, needn't be a preference", "on this polar face the barrier is rough, as the potential's slope in the semiconductor's middle is followed in a straight line to the face", "every interface is clean and at 0 K; the search lets the outer 3 to 4 Å of each crystal mix, which for a reactive metal can take up most or all of the contact, as that may be only 11 Å thick", "the search is short and can miss the lowest arrangement, and the barriers have no image lowering or band bending", "the k-mesh is shifted to leave out the zone's centre, so states at a band's very edge aren't sampled; a negative barrier means that the Fermi level lies in the band, and its size is rough", "VASP supplied the band edges' small steps from the k-mesh to the true extrema, and the spin–orbit shift", "the two mixed elements' chemical potentials differ as the energies of formation of AlN and GaN do, or as nearly as the contact allows", "in choosing the cells, any more or less N than a stoichiometric face has was priced at whichever end of the semiconductor's range of chemical potentials favours it least", "AlGaN₂ is an ordered crystal, which stands for the alloy with equal parts", "the search could add or remove outer atoms, so the element that meets the contact needn't be the one that usually ends this face"], "caution": "Some of these results are doubtful; see the notes after them.", "electron_barrier_eV": 1.25, "hole_barrier_eV": 2.93, "hse06_band_gap_eV": 4.18, "interface_energy_J_per_m2": 1.63, "interface_energy_with_no_reservoir_J_per_m2": 2.74, "values_are": "means over the cells", "cells_without_a_result": 0, "barrier_standard_error_eV": 0.39, "barrier_standard_error_is": "from these cells' scatter", "chemical_potentials_against_the_elements_eV": {"Al": -2.6, "Ga": -0.65, "N": -0.65, "V": -0.66, "B": -0.99}, "cells": [{"contact_face": "(101)", "contact_strains_percent": [-2.4, -4.4], "area_angstrom2": 34.3, "formula": "Al16B17Ga20N41V28", "electron_barrier_eV": 1.64, "hole_barrier_eV": 2.54, "interface_energy_J_per_m2": 1.35, "rough_electron_barrier_at_the_opposite_face_eV": 1.33, "k_mesh": [6, 4, 1], "largest_force_eV_per_angstrom": 0.075, "relaxation_settled": true, "thickest_mixed_layer_angstrom": 1.3, "contact_atoms": 45, "contact_atoms_over_3.6_angstrom_from_the_semiconductors": 19, "structure_from_the_learned_potential": {"lattice_angstrom": [[0.0, 5.448, 0.0], [-6.291, 0.0, 0.0], [0.472, -0.928, 36.856]], "species": ["V", "V", "B", "V", "B", "V", "V", "B", "B", "N", "V", "V", "V", "B", "N", "N", "N", "N", "Ga", "Ga", "Ga", "Ga", "N", "N", "N", "N", "Al", "Al", "Al", "Al", "N", "N", "N", "N", "Ga", "Ga", "Ga", "Ga", "N", "N", "N", "N", "Al", "Al", "Al", "Al", "N", "N", "N", "N", "Ga", "Ga", "Ga", "Ga", "N", "N", "N", "N", "Al", "Al", "Al", "Al", "N", "N", "N", "N", "Ga", "Ga", "Ga", "Ga", "Al", "N", "N", "N", "N", "Al", "Al", "Al", "N", "Ga", "N", "Ga", "N", "N", "Ga", "Ga", "N", "V", "N", "V", "N", "V", "V", "N", "B", "V", "B", "V", "V", "B", "V", "B", "V", "V", "B", "V", "B", "V", "V", "B", "V", "B", "V", "V", "B", "V", "B", "V", "V", "B", "V", "B"], "cartesian_positions_angstrom": [[-1.134, 0.482, -15.295], [-0.434, 3.229, -14.917], [-3.249, 0.104, -14.728], [-2.689, 2.231, -14.492], [-2.106, 4.38, -14.098], [-4.975, 1.298, -13.958], [-4.254, 3.95, -13.654], [-0.83, 1.598, -13.388], [-6.098, 2.895, -12.869], [-3.576, 2.22, -12.651], [-0.2, 5.052, -12.627], [-2.671, 0.376, -12.568], [-1.833, 3.15, -12.285], [-4.736, 2.628, -11.884], [-6.282, 5.425, -10.645], [-3.098, 0.036, -10.59], [-4.738, 2.68, -10.425], [-1.62, 2.741, -10.427], [-4.691, 4.581, -9.926], [-0.054, 1.772, -9.87], [-1.554, 4.581, -9.83], [-3.152, 1.786, -9.769], [-4.711, 4.546, -7.954], [-0.007, 1.803, -7.92], [-1.565, 4.55, -7.901], [-3.152, 1.81, -7.859], [-4.732, 2.731, -7.324], [-1.569, 2.723, -7.31], [-6.278, 5.448, -7.311], [-3.149, 5.44, -7.298], [-3.148, 5.443, -5.425], [-4.725, 2.73, -5.442], [0.004, -0.0, -5.434], [-1.572, 2.726, -5.433], [-4.72, 4.539, -4.747], [-6.291, 1.817, -4.752], [-1.57, 4.541, -4.751], [-3.149, 1.819, -4.758], [-4.718, 4.54, -2.798], [-6.291, 1.816, -2.798], [-1.573, 4.54, -2.798], [-3.145, 1.816, -2.798], [-3.145, 5.448, -2.226], [-4.718, 2.724, -2.226], [0.0, 0.0, -2.226], [-1.573, 2.724, -2.226], [-3.145, 5.448, -0.334], [-4.718, 2.724, -0.334], [0.0, 0.0, -0.334], [-1.573, 2.724, -0.334], [-4.718, 4.54, 0.334], [-6.291, 1.816, 0.334], [-1.573, 4.54, 0.334], [-3.145, 1.816, 0.334], [-4.718, 4.54, 2.3], [-6.291, 1.816, 2.3], [-1.573, 4.54, 2.3], [-3.145, 1.816, 2.3], [-3.145, 5.448, 2.872], [-4.718, 2.724, 2.872], [0.0, 0.0, 2.872], [-1.573, 2.724, 2.872], [-3.15, 5.448, 4.779], [-4.722, 2.726, 4.776], [0.002, 0.005, 4.776], [-1.57, 2.721, 4.771], [-4.724, 4.539, 5.425], [-6.292, 1.818, 5.432], [-1.569, 4.537, 5.409], [-3.145, 1.823, 5.415], [-4.707, 2.713, 7.961], [-3.142, 1.826, 7.39], [-1.567, 4.535, 7.376], [-4.724, 4.535, 7.42], [-6.291, 1.819, 7.426], [-3.128, 0.005, 7.9], [-1.58, 2.738, 7.965], [-0.019, 5.445, 7.953], [-3.118, 0.004, 9.774], [-6.315, 1.835, 10.515], [-1.591, 2.742, 9.883], [-4.681, 4.586, 10.341], [-0.027, -0.01, 9.875], [-4.675, 2.716, 9.921], [-3.088, 1.741, 10.537], [-1.652, 4.539, 10.663], [-4.676, 4.626, 12.338], [-6.409, 0.114, 12.51], [-3.252, 1.503, 12.52], [-4.823, 2.706, 12.576], [-6.227, 1.752, 13.581], [-2.772, 5.048, 13.328], [-1.978, 2.297, 13.819], [-1.084, 4.179, 13.848], [-4.842, 4.589, 13.872], [-4.367, 1.268, 14.297], [-3.823, 3.396, 14.598], [-0.361, 0.316, 14.905], [-5.989, 3.087, 15.136], [-2.47, 0.732, 15.347], [-1.961, 4.043, 15.685], [-1.394, 1.933, 16.011], [-4.213, 5.008, 16.107], [-3.505, 2.293, 16.522], [-6.317, 4.638, 16.746], [-5.769, 1.318, 17.024], [-5.219, 3.426, 17.308], [-1.755, 0.331, 17.495], [-1.038, 3.056, 17.904], [-3.865, 0.701, 18.053], [-3.312, 4.035, 18.359], [-2.764, 1.915, 18.665], [-5.583, 5.013, 18.844], [-4.874, 2.289, 19.234], [-1.4, 4.644, 19.421], [-0.854, 1.308, 19.718], [-0.3, 3.427, 20.015], [-3.129, 0.321, 20.184], [-2.413, 3.057, 20.584], [-5.249, 0.703, 20.774], [-4.691, 4.039, 21.088], [-4.142, 1.912, 21.341]]}, "structure_relaxed_in_r2scan": {"lattice_angstrom": [[0.0, 5.448, 0.0], [-6.291, 0.0, 0.0], [0.448, -0.923, 36.943]], "species": ["V", "V", "B", "V", "B", "V", "V", "B", "B", "N", "V", "V", "V", "B", "N", "N", "N", "N", "Ga", "Ga", "Ga", "Ga", "N", "N", "N", "N", "Al", "Al", "Al", "Al", "N", "N", "N", "N", "Ga", "Ga", "Ga", "Ga", "N", "N", "N", "N", "Al", "Al", "Al", "Al", "N", "N", "N", "N", "Ga", "Ga", "Ga", "Ga", "N", "N", "N", "N", "Al", "Al", "Al", "Al", "N", "N", "N", "N", "Ga", "Ga", "Ga", "Ga", "Al", "N", "N", "N", "N", "Al", "Al", "Al", "N", "Ga", "N", "Ga", "N", "N", "Ga", "Ga", "N", "V", "N", "V", "N", "V", "V", "N", "B", "V", "B", "V", "V", "B", "V", "B", "V", "V", "B", "V", "B", "V", "V", "B", "V", "B", "V", "V", "B", "V", "B", "V", "V", "B", "V", "B"], "cartesian_positions_angstrom": [[-1.134, 0.484, -15.319], [-0.429, 3.212, -14.921], [-3.243, 0.099, -14.746], [-2.675, 2.235, -14.518], [-2.091, 4.386, -14.108], [-4.965, 1.289, -13.967], [-4.256, 3.964, -13.677], [-0.838, 1.591, -13.383], [-6.089, 2.873, -12.872], [-3.577, 2.225, -12.676], [-0.198, 5.037, -12.655], [-2.658, 0.403, -12.594], [-1.84, 3.134, -12.296], [-4.75, 2.597, -11.896], [-6.289, 5.43, -10.628], [-3.102, 0.044, -10.574], [-4.726, 2.681, -10.434], [-1.611, 2.748, -10.406], [-4.695, 4.583, -9.943], [-0.048, 1.774, -9.878], [-1.553, 4.59, -9.841], [-3.148, 1.789, -9.782], [-4.713, 4.544, -7.939], [-0.004, 1.804, -7.905], [-1.569, 4.55, -7.88], [-3.152, 1.811, -7.85], [-4.73, 2.732, -7.327], [-1.569, 2.724, -7.318], [-6.28, 5.448, -7.318], [-3.151, 5.44, -7.305], [-3.148, 5.444, -5.417], [-4.723, 2.73, -5.431], [0.005, -0.0, -5.425], [-1.571, 2.726, -5.424], [-4.719, 4.539, -4.753], [-6.291, 1.817, -4.759], [-1.57, 4.541, -4.759], [-3.148, 1.819, -4.764], [-4.718, 4.54, -2.798], [-6.291, 1.816, -2.798], [-1.573, 4.54, -2.798], [-3.145, 1.816, -2.798], [-3.145, 5.448, -2.226], [-4.718, 2.724, -2.226], [0.0, 0.0, -2.226], [-1.573, 2.724, -2.226], [-3.145, 5.448, -0.334], [-4.718, 2.724, -0.334], [0.0, 0.0, -0.334], [-1.573, 2.724, -0.334], [-4.718, 4.54, 0.334], [-6.291, 1.816, 0.334], [-1.573, 4.54, 0.334], [-3.145, 1.816, 0.334], [-4.718, 4.54, 2.3], [-6.291, 1.816, 2.3], [-1.573, 4.54, 2.3], [-3.145, 1.816, 2.3], [-3.145, 5.448, 2.872], [-4.718, 2.724, 2.872], [0.0, 0.0, 2.872], [-1.573, 2.724, 2.872], [-3.146, 5.451, 4.765], [-4.717, 2.723, 4.764], [0.003, 0.004, 4.768], [-1.569, 2.721, 4.76], [-4.717, 4.536, 5.43], [-6.289, 1.822, 5.44], [-1.572, 4.536, 5.418], [-3.142, 1.821, 5.432], [-4.704, 2.713, 7.994], [-3.136, 1.822, 7.394], [-1.574, 4.531, 7.367], [-4.716, 4.529, 7.395], [-6.287, 1.825, 7.41], [-3.13, 0.001, 7.938], [-1.572, 2.738, 8.004], [-0.015, 5.442, 7.941], [-3.132, 0.006, 9.806], [-6.298, 1.793, 10.557], [-1.577, 2.742, 9.913], [-4.705, 4.594, 10.395], [-0.025, -0.027, 9.81], [-4.668, 2.724, 9.929], [-3.085, 1.75, 10.579], [-1.618, 4.569, 10.683], [-4.726, 4.616, 12.385], [-6.449, 0.193, 12.663], [-3.281, 1.494, 12.572], [-4.825, 2.691, 12.657], [-6.211, 1.781, 13.647], [-2.761, 5.056, 13.39], [-1.98, 2.32, 13.903], [-1.088, 4.161, 13.941], [-4.826, 4.606, 13.902], [-4.351, 1.275, 14.383], [-3.813, 3.41, 14.648], [-0.355, 0.323, 14.975], [-5.969, 3.083, 15.224], [-2.474, 0.734, 15.405], [-1.957, 4.048, 15.758], [-1.399, 1.935, 16.083], [-4.217, 5.004, 16.188], [-3.505, 2.293, 16.583], [-6.325, 4.631, 16.818], [-5.777, 1.318, 17.098], [-5.226, 3.425, 17.375], [-1.762, 0.343, 17.564], [-1.041, 3.062, 17.98], [-3.874, 0.707, 18.119], [-3.323, 4.035, 18.429], [-2.772, 1.916, 18.742], [-5.595, 5.007, 18.914], [-4.88, 2.287, 19.31], [-1.414, 4.642, 19.49], [-0.865, 1.307, 19.788], [-0.314, 3.432, 20.1], [-3.148, 0.328, 20.25], [-2.422, 3.067, 20.656], [-5.262, 0.708, 20.854], [-4.703, 4.04, 21.159], [-4.155, 1.913, 21.414]]}}, {"contact_face": "(100)", "contact_strains_percent": [4.6, -4.4], "area_angstrom2": 34.3, "formula": "Al16B20Ga16N36V33", "electron_barrier_eV": 0.86, "hole_barrier_eV": 3.33, "interface_energy_J_per_m2": 1.92, "rough_electron_barrier_at_the_opposite_face_eV": 1.25, "k_mesh": [6, 6, 1], "largest_force_eV_per_angstrom": 0.087, "relaxation_settled": true, "thickest_mixed_layer_angstrom": 0.1, "contact_atoms": 53, "contact_atoms_over_3.6_angstrom_from_the_semiconductors": 32, "structure_from_the_learned_potential": {"lattice_angstrom": [[6.291, 0.0, 0.0], [-3.145, 5.448, 0.0], [-1.585, 0.429, 36.831]], "species": ["V", "V", "B", "B", "V", "V", "B", "B", "V", "V", "V", "V", "N", "N", "N", "N", "Ga", "Ga", "Ga", "Ga", "N", "N", "N", "N", "Al", "Al", "Al", "Al", "N", "N", "N", "N", "Ga", "Ga", "Ga", "Ga", "N", "N", "N", "N", "Al", "Al", "Al", "Al", "N", "N", "N", "N", "Ga", "Ga", "Ga", "Ga", "N", "N", "N", "N", "Al", "Al", "Al", "Al", "N", "N", "N", "N", "Ga", "Ga", "Ga", "Ga", "Al", "N", "N", "N", "N", "Al", "Al", "Al", "V", "N", "N", "N", "N", "V", "V", "B", "B", "V", "V", "B", "B", "V", "V", "V", "V", "B", "B", "V", "V", "B", "B", "V", "V", "V", "V", "B", "B", "V", "V", "B", "B", "V", "V", "V", "V", "B", "B", "V", "V", "B", "B", "V", "V"], "cartesian_positions_angstrom": [[0.008, 3.812, -14.764], [3.154, 3.812, -14.764], [-1.565, 5.419, -14.375], [1.581, 5.419, -14.375], [4.727, 2.053, -13.654], [1.582, 2.053, -13.654], [-1.563, 4.177, -13.201], [1.583, 4.177, -13.201], [0.008, 0.193, -12.711], [3.154, 0.193, -12.711], [0.012, 3.234, -11.972], [3.158, 3.234, -11.972], [3.148, 5.389, -10.638], [0.003, 5.389, -10.638], [1.571, 2.749, -10.504], [-1.574, 2.749, -10.504], [1.576, 4.566, -9.844], [-1.57, 4.566, -9.844], [-0.002, 1.715, -9.84], [3.143, 1.715, -9.84], [0.0, 1.802, -7.915], [3.146, 1.802, -7.915], [1.574, 4.556, -7.902], [-1.572, 4.556, -7.902], [1.573, 2.727, -7.328], [4.718, 2.727, -7.328], [3.146, 5.447, -7.289], [0.0, 5.447, -7.289], [-0.001, 0.0, -5.424], [-1.574, 2.724, -5.448], [3.144, 0.0, -5.424], [1.572, 2.724, -5.448], [1.572, 4.538, -4.747], [3.145, 1.82, -4.751], [-1.573, 4.538, -4.747], [-0.001, 1.82, -4.751], [1.573, 4.54, -2.798], [3.145, 1.816, -2.798], [-1.573, 4.54, -2.798], [0.0, 1.816, -2.798], [0.0, 0.0, -2.226], [-1.573, 2.724, -2.226], [3.145, 0.0, -2.226], [1.573, 2.724, -2.226], [0.0, 0.0, -0.334], [-1.573, 2.724, -0.334], [3.145, 0.0, -0.334], [1.573, 2.724, -0.334], [1.573, 4.54, 0.334], [3.145, 1.816, 0.334], [-1.573, 4.54, 0.334], [0.0, 1.816, 0.334], [1.573, 4.54, 2.3], [3.145, 1.816, 2.3], [-1.573, 4.54, 2.3], [0.0, 1.816, 2.3], [0.0, 0.0, 2.872], [-1.573, 2.724, 2.872], [3.145, 0.0, 2.872], [1.573, 2.724, 2.872], [-0.012, 0.008, 4.78], [-1.574, 2.719, 4.781], [3.154, 0.009, 4.78], [1.572, 2.716, 4.777], [1.572, 4.524, 5.424], [3.141, 1.824, 5.436], [-1.574, 4.546, 5.363], [0.003, 1.824, 5.435], [-1.573, 2.793, 7.915], [-1.574, 4.553, 7.332], [1.572, 4.507, 7.395], [3.149, 1.827, 7.447], [-0.004, 1.828, 7.448], [-0.017, 5.424, 7.881], [3.16, 5.424, 7.883], [1.572, 2.705, 8.136], [4.715, 1.037, 9.96], [3.183, -0.131, 9.768], [3.101, 5.32, 9.771], [1.571, 2.656, 10.028], [-1.575, 2.814, 9.928], [-1.578, 4.484, 10.766], [1.568, 4.259, 10.856], [-0.001, 0.382, 11.188], [3.136, 0.381, 11.185], [3.157, 2.496, 11.517], [-0.027, 2.497, 11.518], [3.14, 4.57, 12.397], [-0.006, 4.571, 12.396], [4.712, 0.748, 12.728], [1.567, 0.751, 12.752], [-1.579, 3.459, 13.506], [1.567, 3.449, 13.525], [3.142, 1.893, 13.86], [-0.009, 1.892, 13.861], [-0.006, 5.22, 14.559], [3.141, 5.221, 14.558], [-0.008, 3.094, 15.162], [3.142, 3.094, 15.162], [1.567, 1.512, 15.53], [4.713, 1.513, 15.531], [-1.578, 4.234, 16.391], [1.568, 4.234, 16.39], [3.14, 0.377, 16.75], [-0.006, 0.377, 16.75], [-0.005, 2.498, 17.388], [3.14, 2.498, 17.388], [-0.005, 4.616, 18.031], [3.14, 4.616, 18.031], [1.568, 0.76, 18.388], [4.713, 0.76, 18.388], [-1.578, 3.48, 19.243], [1.568, 3.479, 19.243], [3.14, 1.893, 19.607], [-0.005, 1.893, 19.607], [-0.004, 5.219, 20.236], [3.141, 5.219, 20.236], [-0.004, 3.091, 20.901], [3.141, 3.091, 20.901], [1.568, 1.516, 21.251], [4.714, 1.516, 21.251]]}, "structure_relaxed_in_r2scan": {"lattice_angstrom": [[6.291, 0.0, 0.0], [-3.145, 5.448, 0.0], [-1.578, 0.443, 36.793]], "species": ["V", "V", "B", "B", "V", "V", "B", "B", "V", "V", "V", "V", "N", "N", "N", "N", "Ga", "Ga", "Ga", "Ga", "N", "N", "N", "N", "Al", "Al", "Al", "Al", "N", "N", "N", "N", "Ga", "Ga", "Ga", "Ga", "N", "N", "N", "N", "Al", "Al", "Al", "Al", "N", "N", "N", "N", "Ga", "Ga", "Ga", "Ga", "N", "N", "N", "N", "Al", "Al", "Al", "Al", "N", "N", "N", "N", "Ga", "Ga", "Ga", "Ga", "Al", "N", "N", "N", "N", "Al", "Al", "Al", "V", "N", "N", "N", "N", "V", "V", "B", "B", "V", "V", "B", "B", "V", "V", "V", "V", "B", "B", "V", "V", "B", "B", "V", "V", "V", "V", "B", "B", "V", "V", "B", "B", "V", "V", "V", "V", "B", "B", "V", "V", "B", "B", "V", "V"], "cartesian_positions_angstrom": [[-0.0, 3.81, -14.792], [3.145, 3.809, -14.791], [-1.574, 5.412, -14.388], [1.572, 5.412, -14.388], [4.717, 2.044, -13.698], [1.573, 2.044, -13.698], [-1.573, 4.178, -13.21], [1.572, 4.178, -13.21], [-0.0, 0.195, -12.752], [3.145, 0.195, -12.753], [0.001, 3.208, -11.994], [3.145, 3.21, -11.995], [3.146, 5.394, -10.604], [0.0, 5.394, -10.604], [1.573, 2.755, -10.472], [-1.572, 2.755, -10.472], [1.573, 4.572, -9.842], [-1.572, 4.572, -9.843], [0.001, 1.72, -9.855], [3.146, 1.72, -9.855], [0.0, 1.802, -7.9], [3.146, 1.802, -7.9], [1.573, 4.554, -7.874], [-1.572, 4.554, -7.874], [1.573, 2.725, -7.339], [4.718, 2.725, -7.339], [3.146, 5.447, -7.294], [0.0, 5.447, -7.294], [0.0, 0.0, -5.409], [-1.573, 2.723, -5.436], [3.146, 0.0, -5.409], [1.573, 2.723, -5.436], [1.573, 4.536, -4.759], [3.146, 1.819, -4.762], [-1.573, 4.536, -4.759], [0.0, 1.819, -4.762], [1.573, 4.54, -2.798], [3.145, 1.816, -2.798], [-1.573, 4.54, -2.798], [0.0, 1.816, -2.798], [0.0, 0.0, -2.226], [-1.573, 2.724, -2.226], [3.145, 0.0, -2.226], [1.573, 2.724, -2.226], [0.0, 0.0, -0.334], [-1.573, 2.724, -0.334], [3.145, 0.0, -0.334], [1.573, 2.724, -0.334], [1.573, 4.54, 0.334], [3.145, 1.816, 0.334], [-1.573, 4.54, 0.334], [0.0, 1.816, 0.334], [1.573, 4.54, 2.3], [3.145, 1.816, 2.3], [-1.573, 4.54, 2.3], [0.0, 1.816, 2.3], [0.0, 0.0, 2.872], [-1.573, 2.724, 2.872], [3.145, 0.0, 2.872], [1.573, 2.724, 2.872], [-0.011, 0.008, 4.772], [-1.574, 2.716, 4.769], [3.154, 0.008, 4.772], [1.572, 2.713, 4.766], [1.571, 4.518, 5.433], [3.141, 1.825, 5.452], [-1.574, 4.541, 5.375], [0.002, 1.825, 5.452], [-1.575, 2.797, 7.953], [-1.576, 4.55, 7.322], [1.57, 4.498, 7.387], [3.152, 1.827, 7.444], [-0.011, 1.827, 7.443], [-0.016, 5.42, 7.888], [3.155, 5.421, 7.89], [1.57, 2.694, 8.169], [4.71, 1.02, 9.922], [3.159, -0.163, 9.748], [3.119, 5.286, 9.75], [1.57, 2.63, 10.046], [-1.576, 2.805, 9.957], [-1.579, 4.494, 10.726], [1.569, 4.29, 10.861], [0.024, 0.414, 11.142], [3.11, 0.412, 11.142], [3.165, 2.511, 11.498], [-0.029, 2.511, 11.498], [3.148, 4.575, 12.354], [-0.011, 4.574, 12.354], [4.713, 0.738, 12.702], [1.568, 0.76, 12.716], [-1.578, 3.469, 13.493], [1.568, 3.453, 13.517], [3.148, 1.902, 13.833], [-0.01, 1.902, 13.833], [-0.004, 5.222, 14.519], [3.142, 5.221, 14.518], [-0.009, 3.095, 15.132], [3.143, 3.095, 15.132], [1.569, 1.515, 15.494], [4.714, 1.515, 15.5], [-1.576, 4.235, 16.353], [1.568, 4.236, 16.359], [3.139, 0.372, 16.716], [-0.004, 0.372, 16.716], [-0.006, 2.493, 17.346], [3.141, 2.494, 17.345], [-0.006, 4.615, 17.986], [3.142, 4.615, 17.987], [1.566, 0.754, 18.349], [4.711, 0.751, 18.344], [-1.579, 3.473, 19.203], [1.566, 3.472, 19.202], [3.14, 1.896, 19.561], [-0.005, 1.896, 19.561], [-0.006, 5.22, 20.19], [3.14, 5.22, 20.19], [-0.006, 3.092, 20.842], [3.14, 3.093, 20.841], [1.569, 1.526, 21.205], [4.714, 1.527, 21.204]]}}], "notes_on_the_results": {"notes": ["in cells 1 and 2 the two interfaces together hold much more N than the semiconductor's formula gives, as the search could add and remove atoms; a real contact with less N to draw on could have another barrier", "the search could add or remove atoms at the chemical potentials given, as if from a reservoir, and the interface energy includes what that gained; had the two crystals been their only source, with pure elements left over or the alloy's proportions shifted, the same cells would give 2.74 J/m², or less if those elements reacted in turn"]}, "run_times": ["structure search with the learned potential PET-MAD, 2 runs (121 to 122 atoms): 569 to 580 s each on 16 vCPUs (Intel Xeon).", "r²SCAN relaxation in our DFT code, 2 runs (121 to 122 atoms): 135 to 357 s each on 16 vCPUs (AMD EPYC).", "r²SCAN single point in our DFT code (122 atoms): 971 s on 16 vCPUs (Intel Xeon).", "r²SCAN single point in our DFT code (121 atoms): 196 s on 16 vCPUs (Intel Xeon)."]}